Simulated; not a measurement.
{"formula": "Rb4La3PuSe8", "space_group": "R-3m", "property": "orbital make-up of the electronic states", "method": {"name": "r²SCAN+rVV10, with Löwdin's projections of the states", "program": "our DFT code", "known_error": "In our tests on 61 crystals, our DFT code and VASP agreed within 0.05 eV on a centre and 1 point on a share nine times in ten, but another choice of orbitals often changes a share by 10 to 60% of itself, and typically moves a centre by 0.1 eV, or by 0.3 for an early metal's d and 0.7 for a metal's p."}, "notes": ["Our DFT code projects the states on free atoms' orbitals, made orthogonal by Löwdin's method, and our own script averages over energy, so counts and shares are approximate.", "A shell's centre is the mean energy of the middle 80% of its filled states, over all its element's atoms, and its marks are the means around their 10% and 90% points. Its count includes its share of the bonds, so a formally empty shell has one too.", "Energies are from the valence-band top, and states are counted down to −12 eV, or −17 for Rb 4p, La 5d, Pu 6d and Se 4p. A shell may have gaps between its marks, so its centre is a mean and needn't be a level. Weight in a distant band can pull a mark far out, and the centre too.", "In reality the 5f states of Pu are much changed by spin–orbit coupling and by correlation, which are left out, so their figures are only a rough guide.", "The shares of the highest filled and the lowest empty state are means over any states that are degenerate with them. Those within 0.3 eV can differ, since a flatter band nearby can outweigh that state.", "The rest of the states lies in shells that aren't named, such as most elements' outer s, or in no orbital, as between the atoms. Most metals' empty p shells aren't projected on, so their neighbours' counts and shares take in part of that weight.", "The d shells of La and Pu are wide enough to take in part of the neighbours' states, so their weight in the filled states can be too high.", "The f shell of La is empty in the free atom, so its count is mixed in from other states, and its weight in the filled states depends much on the projection.", "These states are calculated without spin–orbit coupling, which would split Rb 4p and Se 4p.", "The remaining notes are on the crystal's structure and ground state.", "A partly filled 5f shell has several states in r²SCAN, and a calculation can end in one that is up to 0.1 eV per atom above the lowest, with another gap and another ranking of the magnetic orders.", "r²SCAN puts the filled 5f levels of plutonium too high and the empty ones too low, so the real gap may be much wider than r²SCAN's.", "With spin–orbit coupling a gap in r²SCAN+rVV10 is usually too narrow, so it needn't be nearer the real one than the gap without.", "r²SCAN+rVV10 can choose the wrong magnetic order, or give one to a crystal that really has none."], "caution": "The crystal's structure or ground state is in some doubt; see the notes after the results.", "structure": {"cell": {"a": 8.824, "c": 23.618}, "sites": [["Rb", "3a", 0, 0, 0], ["Rb", "9e", 0.5, 0, 0], ["La", "9d", 0.5, 0, 0.5], ["Pu", "3b", 0, 0, 0.5], ["Se", "6c", 0, 0, 0.2353], ["Se", "18h", 0.1638, 0.8362, 0.5676]], "relaxed_in": "r²SCAN+rVV10", "starting_structure": "a calculated one from the Alexandria database"}, "values": {"filled_shells": {"Rb 4p": {"electrons_per_atom": 6.0, "centre_eV": -11.08, "lower_mark_eV": -11.5, "upper_mark_eV": -10.9}, "La 5d": {"electrons_per_atom": 1.7, "centre_eV": null, "lower_mark_eV": null, "upper_mark_eV": -1.8}, "La 4f": {"electrons_per_atom": 0.2, "centre_eV": -1.56, "lower_mark_eV": -2.5, "upper_mark_eV": -1.1}, "Pu 6d": {"electrons_per_atom": 2.0, "centre_eV": null, "lower_mark_eV": null, "upper_mark_eV": -1.9}, "Pu 5f": {"electrons_per_atom": 5.3, "centre_eV": -0.58, "lower_mark_eV": -1.8, "upper_mark_eV": 0.0}, "Se 4p": {"electrons_per_atom": 4.8, "centre_eV": -2.06, "lower_mark_eV": -3.0, "upper_mark_eV": -1.3}}, "shares_within_0.3_eV_of_the_valence_band_top_percent": {"Pu 5f": 91, "Se 4p": 7, "La 5d": 1, "the rest": 1}, "shares_within_0.3_eV_of_the_conduction_band_bottom_percent": {"Pu 5f": 88, "Se 4p": 7, "La 5d": 3, "La 4f": 1, "the rest": 2}, "shares_of_the_highest_filled_state_percent": {"Pu 5f": 96, "Se 4p": 4}, "shares_of_the_lowest_empty_state_percent": {"Pu 5f": 91, "La 5d": 5, "Se 4p": 3, "the rest": 2}, "other_spins_edge_below_the_valence_band_top_eV": 1.02, "other_spins_edge_above_the_conduction_band_bottom_eV": 0.68, "top_and_bottom_have_opposite_spins": false}, "ground_state": {"method": "r²SCAN+rVV10", "program": "our DFT code", "energy_above_hull_meV_per_atom": 1, "magnetic_order": "ferromagnetic", "kind_of_order_is_decided_in_this_method": false}, "notes_on_the_results": {"notes": ["Part of La 5d lies far down, among the s bands, which pull its lower mark down to −11.1 eV, and can pull its centre too, which comes out at −3.13 eV, so neither is given as a value.", "Part of Pu 6d lies far down, among the s bands, which pull its lower mark down to −12.3 eV, and can pull its centre too, which comes out at −4.13 eV, so neither is given as a value.", "The highest energy at which Rb 4p holds most of the states is −10.69 eV, and the next band begins 6.95 eV above that.", "The remaining notes are on the crystal's structure and ground state.", "The ground state's moments on plutonium are the spins alone, without the orbital moments that spin–orbit coupling brings. The real moments on plutonium, and their order, may be quite different, or they may vanish.", "The magnetic order is undecided, since the lowest states are too close to rank with confidence."]}, "run_times": {"this_property": ["Our DFT code, r²SCAN+rVV10 single point with density of states (16 atoms, 4×4×4 k-mesh, 8×8×8 k-mesh for the density of states, spin-polarised): 5.5 min on 16 vCPUs (Intel Xeon)."]}}